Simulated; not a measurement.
{"formula": "Sc2Mo3O12", "space_group": "Pbcn", "property": "band gap under pressure", "method": {"name": "r²SCAN, from cells of slightly less and more volume with the shape and atoms relaxed, at 0 K", "program": "dft", "known_error": "In our tests of r²SCAN on nine mostly stiff crystals without moments, the gap's dE/d ln V was on average 1.0 eV from the measured one and its dE/dP 7 meV per GPa, though a soft crystal's error per GPa can be many times that."}, "notes": ["The remaining notes are on the crystal's structure and ground state.", "In a wide-gap oxide of Ti, V, Nb, Ta, Mo or W, the gap in r²SCAN is typically 0 to 15% below the measured edge of absorption, by our tests."], "structure": {"cell": {"a": 13.296, "b": 9.591, "c": 9.686}, "sites": [["Sc", "8d", 0.119, 0.2492, 0.0349], ["Mo", "4c", 0, 0.9753, 0.25], ["Mo", "8d", 0.1447, 0.3968, 0.3804], ["O", "8d", 0.0275, 0.3231, 0.4225], ["O", "8d", 0.0592, 0.13, 0.8749], ["O", "8d", 0.0909, 0.0824, 0.1706], ["O", "8d", 0.1402, 0.4216, 0.9074], ["O", "8d", 0.1709, 0.3638, 0.2049], ["O", "8d", 0.2386, 0.3226, 0.4859]], "relaxed_in": "r²SCAN", "starting_structure": "a calculated one from the Materials Project"}, "values": {"gap_slope_with_pressure_meV_per_GPa": 73.0, "gap_slope_with_log_volume_eV": -2.22, "least_direct_gap_slope_with_log_volume_eV": -2.36, "hydrostatic_bulk_modulus_GPa": 30.4}, "ground_state": {"method": "r²SCAN", "program": "dft", "energy_above_hull_meV_per_atom": 0, "band_gap_eV": 4.05, "magnetic_order": "none"}, "notes_on_the_results": {"notes": ["With 2% less and more volume (steps of 0.02 in ln V), and the shape and atoms relaxed, the pressure changes by +0.56 and −0.65 GPa, which is a bulk modulus of 30.4 GPa. Each 1% of volume changes a by 0.60%, b by 0.17% and c by 0.23%.", "The r²SCAN gap changes by +45 meV when squeezed and by −44 meV when stretched, so dE/d ln V is −2.22 eV and dE/dP is 73.0 meV per GPa.", "The least direct gap changes by +42 meV when squeezed and by −53 meV when stretched, so its dE/d ln V is −2.36 eV and its dE/dP is 77.7 meV per GPa."]}, "run_times": {"this_property": ["r²SCAN relaxation in a fixed cell, 6 runs (68 atoms, 36 k-points): from 59 s (2 steps) to 3.5 min (6 steps) on 16 vCPUs, summing to 13 min.", "r²SCAN single point with band energies, 3 runs (68 atoms, 8 k-points, bands at 66 k-points): 64 to 82 s each on 16 vCPUs (AMD EPYC), summing to 3.7 min.", "Together these used 4.3 vCPU-hours."]}}